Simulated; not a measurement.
{"formula": "CsGdZnS3", "space_group": "Cmcm", "property": "refractive index and optical absorption", "method": {"name": "r²SCAN+rVV10 by independent particles, moved to HSE06's gap, without excitons, local fields, phonons or spin–orbit coupling", "program": "dft", "known_error": "We have no test on magnets, and in our tests on 54 other crystals with direct gaps over 1.2 eV, it missed the refractive index measured below the gap by 3% on average."}, "notes": ["In a magnet one shift for all transitions is crude, and those within an ion's own shell, which colour many such crystals, are missing. r²SCAN+rVV10 misplaces the f levels of Gd, so the transitions from or to them are unreliable.", "The onsets share the error of HSE06's gap. In our tests on 150 semiconductors to which it gave 1 to 4 eV, HSE06 missed the measured gap by 0.3 eV on average, and was up to about 1 eV too narrow in ionic ones.", "The remaining notes are on the crystal's structure and ground state.", "The gap in r²SCAN+rVV10 is typically 20 to 30% too narrow, by our tests.", "r²SCAN+rVV10 can choose the wrong magnetic order, or give one to a crystal that really has none."], "structure": {"cell": {"a": 4.021, "b": 15.247, "c": 10.623}, "sites": [["Cs", "4c", 0, 0.2613, 0.25], ["Gd", "4a", 0, 0, 0], ["Zn", "4c", 0, 0.5412, 0.25], ["S", "4c", 0, 0.9499, 0.25], ["S", "8f", 0, 0.3832, 0.5626]], "relaxed_in": "r²SCAN+rVV10", "starting_structure": "a calculated one, made by putting other elements into a structure from the Materials Project or the Crystallography Open Database and relaxing it with the learned potential PET-OMat"}, "values": {"refractive_index_at_long_wavelengths": 2.18, "electronic_permittivity": 4.74, "refractive_index_at_589_nm": 2.27, "refractive_index_at_589_nm_by_polarisation": {"along a": 2.31, "along b": 2.19, "along c": 2.31}, "birefringence_at_long_wavelengths": 0.103, "birefringence_at_589_nm": 0.125, "abbe_number": 17, "onset_of_direct_absorption_at_1_per_μm_eV": 3.73, "onset_above_band_gap_eV": 0.12, "onset_of_direct_absorption_at_10_per_μm_eV": 4.01, "direct_absorption_at_589_nm_per_μm": 0, "efficiency_of_an_ideal_solar_cell_0.5_μm_thick_by_direct_absorption_percent": 0.4}, "ground_state": {"method": "r²SCAN+rVV10", "program": "dft", "energy_above_hull_meV_per_atom": 0, "magnetic_order": "antiferromagnetic"}, "notes_on_the_results": {"notes": ["Every transition is moved up by 0.60 eV, which makes the least direct gap 3.69 eV, as in HSE06. The band gap in HSE06 is 3.61 eV, and without phonons nothing is absorbed between the two.", "The transition across r²SCAN+rVV10's least direct gap is weak: its Kane energy 2|p|²/m is 0.59 eV, as a mean over polarisations (1.8 along a, 0.00 along b and 0.00 along c). The first transition at that point whose mean Kane energy is 1 eV or more lies 0.70 eV higher.", "Some polarisation reaches 1 per μm at 3.69 eV, and at 3.87 eV all of them do, a spread of 0.18 eV. By axis, it is first reached at 3.69 eV along a, 3.87 eV along b and 3.82 eV along c.", "Up to 11 eV, the mean ε₂, smoothed by 0.1 eV, has peaks of 5.8 at 5.1 eV, 6.6 at 5.9 eV and 7.1 at 7.3 eV."]}, "run_times": {"this_property": ["HSE06 single point with band energies (24 atoms, 8 k-points, bands at 6 k-points, spin-polarised): 48 s on 32 vCPUs (Intel Xeon).", "r²SCAN+rVV10 single point with independent-particle optics (24 atoms, 72 k-points, 278 bands, k·p interpolation between the k-points, spin-polarised): 5.4 min on 16 vCPUs (Intel Xeon).", "r²SCAN+rVV10 single point with independent-particle optics (24 atoms, 72 k-points, 1 k-point for the optics, 98 empty bands, spin-polarised): 2.0 min on 16 vCPUs (Intel Xeon).", "Together these used 2.4 vCPU-hours."]}}